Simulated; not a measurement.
{"formula": "SrMnSbO6", "space_group": "P312", "property": "Mössbauer parameters", "of": {"nucleus": "121Sb"}, "method": {"name": "r²SCAN", "program": "dft", "known_error": "In our tests its isomer shifts missed 16 measured ones by 0.5 mm/s on average, and its quadrupole couplings missed 83 measured ones of various elements, three of them Sb's, by 10% in the median."}, "notes": ["The parameters are for atoms at rest. Velocities are for the γ ray of 37.13 keV. They are calculated without the U, on the structure and in the magnetic order that r²SCAN+U gave. The coupling is eQVzz, for the ground level's tabulated quadrupole moment Q of −543 mb (Stone, IAEA, INDC(NDS)-0833, 2021).", "The hyperfine field rests on the calculated magnetic order, leaves out its orbital and dipolar parts, and isn't given as a value. At Sb in Pd₂MnSb it was 15% too large (Phys. Rev. C 13, OSTI 7362589).", "The isomer shift is against InSb, from the density at the nucleus by a straight line that is fitted to the measured shifts of 16 sites. In our tests that line put InSb itself at +0.47 mm/s, and not at zero. How well it ranks similar crystals hasn't been tested.", "Spin–orbit coupling is left out, which can move the gradients at and beside Sb. In our tests it moved some heavy elements' by next to nothing, and Bi's in Bi₂Se₃ by over half.", "The gradients are those of the magnetic state, whose order, uneven filling of the orbitals or slight distortion can give a site a gradient or an asymmetry that the structure's symmetry forbids.", "The remaining notes are on the crystal's structure and ground state.", "r²SCAN+U can choose the wrong magnetic order, or give one to a crystal that really has none."], "caution": "The crystal's structure or ground state is in some doubt; see the notes after the results.", "structure": {"cell": {"a": 5.119, "c": 5.425}, "sites": [["Sr", "1a", 0, 0, 0], ["Mn", "1d", "1/3", "2/3", 0.5], ["Sb", "1f", "2/3", "1/3", 0.5], ["O", "6l", 0.0135, 0.3863, 0.2999]], "relaxed_in": "r²SCAN+U (U = 1.7 eV on Mn)", "starting_structure": "a calculated one from the Alexandria database"}, "values": {"sites": {"Sb": {"isomer_shift_mm_per_s": 7.72, "quadrupole_coupling_mm_per_s": -1.55, "Vzz_1e21_V_per_m2": 3.54, "asymmetry": 0, "Vzz_axis": "along c", "contact_hyperfine_field_T": null}}}, "ground_state": {"method": "r²SCAN+U", "program": "dft", "energy_above_hull_meV_per_atom": 128, "magnetic_order": "ferromagnetic"}, "notes_on_the_results": {"notes": ["At Sb the calculation gives a contact hyperfine field of +31.5 T, counted as positive along the crystal's net spin moment.", "By Löwdin's projections, Sb's valence shell holds 0.98 s and 1.75 p electrons, of which the p orbital along the axis of Vzz holds 0.57 electrons, and the two across it 0.59 each on average. These counts move charge from anions to cations, so they compare only between sites with like neighbours, and to about 0.03 electron. In our tests an imbalance of under 0.2 electron followed the gradient poorly. In a few test crystals an s electron was worth about −19 mm/s of shift, and a p electron +1.", "The remaining notes are on the crystal's structure and ground state.", "The Mn ions lie on a symmetry axis and, by a rough count from the net moment, may have their d level partly filled. Uniform strains that split it led to no clearly lower state, but no run started from a Jahn–Teller distortion that alternates from ion to ion. So r²SCAN+U could have missed a gap that needs such a distortion, or an order of the orbitals or charges.", "The electrons with a U may settle in several states, and this is the lowest that a search found in this cell.", "The crystal comes out as a metal with its U, which suits insulators: a U favours moments, and an order of charges or orbitals that would open a gap can be missed."]}, "run_times": {"this_property": ["r²SCAN single point (9 atoms, 81 k-points, spin-polarised): 23 s on 4 vCPUs (AMD EPYC).", "r²SCAN single point, 2 runs (9 atoms, 900 k-points, spin-polarised): 20 to 32 s each on 16 vCPUs (AMD EPYC).", "r²SCAN single point with electric field gradients, 2 runs (9 atoms, spin-polarised): 45 s (2,028 k-points) and 80 s (3,840 k-points) on 16 vCPUs (AMD EPYC).", "Together these used 49 vCPU-minutes."]}}